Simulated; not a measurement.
{"property": "XPS core-level shifts at a defect", "host": "silicon", "formula": "Si", "space_group": "Fd-3m", "defect": "Ge on a site of Si next to an interstitial N", "symbol": "Ge_Si–N_i(+1)", "charge": 1, "series": ["Core-level shifts of N in silicon", "Core-level shifts of Ge in silicon", "Core-level shifts of the host's atoms around a guest on a site of Si next to an interstitial N in silicon"], "method": "Every value is calculated by DFT, and not measured, in the plane-wave PAW program VASP 6.6.1. The cell has 216 sites, on a lattice from r²SCAN in our DFT code, with one mean-value k-point, a cutoff of 410 eV, a finer grid for the density than usual and the PAW files Ge_d_GW, N and Si_GW. The start is the lowest state of this charge in an earlier search of many sites, shapes and spins, in r²SCAN and HSE06. Its relaxation is in the meta-GGA r²SCAN, as a closed shell. That state's bonds, charges and core levels are used to choose at most three atoms, within 5.5 Å of the defect. On that structure, r²SCAN, the screened hybrid HSE06 and the GGA PBEsol give each one's binding energy as the difference of two total energies (ΔSCF), without and with a whole core hole. Its electron leaves the cell, the valence electrons relax, and the atoms and the other core electrons are held. The hole has no spin, and there is no spin–orbit coupling. Such an energy holds a constant of the PAW file, so only its shift is given, from a reference in the same supercell. Our own code aligns each cell with the perfect one by its far atoms' core levels, and takes out the potential of a charged defect's images, as Kumagai and Oba's point charges (Phys. Rev. B 89, 195205) in the crystal's calculated static permittivity. The warm-ups start from neutral atoms' density, which in a charged cell draws a harmless warning from VASP's mixer (BRMIX).", "definitions": "A positive shift is to a higher binding energy. It's that between two peaks of one sample, with one Fermi level, in the limit of few defects. A defect that moves the Fermi level also moves all the peaks together, which isn't counted. A charged defect's own potential is counted, with no screening by free carriers or by a nearby defect of the other sign. The initial-state part is from the Kohn–Sham core level in the ground state, and the screening part is the rest, which is negative where the electrons screen the hole better than at the reference. The final state is the one that an SCF with a closed shell reached, and there are no satellites, widths or intensities. Few atoms lie beside a dilute defect, so a shift doesn't show that its peak could be seen. A small v is a vacancy.", "lab_check": "This method missed its lab check, whose mark was a mean miss of 25%. On 36 shifts of a host's atom with one or two known bonds changed, r²SCAN's mean miss was 0.63 eV, or 56% of the measured shifts' mean size (59% in HSE06 and 52% in PBEsol). Of the 34 that were measured at 0.3 eV or more, it gave 33 the right sign and 1 almost no shift, but it gave the smaller shift of Si–H in silicon the wrong sign. All are lines of O, C, Si, Ge or As, so no metal's line was checked, and none was measured at a lone defect in a bulk crystal. They are of the same bond at a surface, at an interface or in a film, where its strain, screening and charge differ. Our shift was too large in 13 of the 14 where our defect was charged (mostly O–H), and too small in 15 of the 22 where it was neutral. On 6 shifts between two forms of a guest, mostly in heavily doped or implanted samples, r²SCAN's mean miss was 2.55 eV (89%), with every sign right. Most of that miss is from two shifts in SiO₂ between forms of opposite charge, which it made about 2.5 times too large.", "known_error": "In our tests in r²SCAN, a cell about twice as large moved 35 shifts at 16 charged defects by a mean 0.02 eV (1.5% of their mean size) and at most 0.08, and 12 shifts at 6 neutral ones by a mean 0.04 eV (6%) and at most 0.15, at a deep defect in silicon. A cutoff of 600 eV with harder PAW files for the light elements moved 20 shifts by a mean 0.01 eV (0.7%). Like atoms' core levels in the perfect cells differ by up to 0.04 eV, and mostly by under 0.01, so a shift of under 0.1 eV means little. Searching 61 defects again, with three times the random moves, found a lower state at 7 of their 183 stable charges (4%).", "notes": ["With one k-point, atoms that should be alike beside a deep defect in silicon can differ in their places and shifts, and the most shifted of them is the one given. ", "In our tests on a few gas molecules, the frozen core of this PAW file for Si made Si 2p shifts about 10% larger than all-electron ΔSCF's in PySCF with bonds to F or Cl, and about 20% with bonds to O."], "lines": [{"line": "N 1s", "atom": "N1", "which": "the defect's own N", "neighbours_in_r²SCAN": "3 Si at 1.70 to 1.78 Å", "against": "the line of N_Si(-1) in the same crystal", "shift_eV": {"r²SCAN": 0.59, "HSE06": 0.64, "PBEsol": 0.5}, "agreement_between_methods": "The three methods agree on the sign. They span 0.14 eV, or 24% of their mean size.", "parts_in_r²SCAN_eV": {"initial_state": 0.27, "screening": 0.32}, "alignment_and_images_included_in_r²SCAN_eV": 0.45, "reference_sites_in_r²SCAN": [{"neighbours": "3 Si at 1.83 Å"}]}, {"line": "Ge 2p", "atom": "Ge2", "which": "the defect's own Ge", "neighbours_in_r²SCAN": "4 Si at 2.41 to 2.53 Å", "against": "the line of Ge_Si(0) in the same crystal", "shift_eV": {"r²SCAN": 0.43, "HSE06": 0.47, "PBEsol": 0.39}, "agreement_between_methods": "The three methods agree on the sign. They span 0.08 eV, or 19% of their mean size.", "parts_in_r²SCAN_eV": {"initial_state": 0.46, "screening": -0.03}, "alignment_and_images_included_in_r²SCAN_eV": 0.22, "reference_sites_in_r²SCAN": [{"neighbours": "4 Si at 2.39 to 2.40 Å"}]}, {"line": "Si 2p", "atom": "Si4", "which": "the Si whose bonds the defect changes most, or one of several such, which is on or near a site of its own, 1.8 Å from the nearest part of the defect", "neighbours_in_r²SCAN": "1 N at 1.78 Å, 2 Si at 2.33 Å and 1 Ge at 2.53 Å", "against": "the line of Si in the perfect crystal", "shift_eV": {"r²SCAN": 1.18, "HSE06": 1.19, "PBEsol": 1.06}, "agreement_between_methods": "The three methods agree on the sign. They span 0.13 eV, or 11% of their mean size.", "parts_in_r²SCAN_eV": {"initial_state": 1.08, "screening": 0.1}, "alignment_and_images_included_in_r²SCAN_eV": 0.21, "reference_sites_in_r²SCAN": [{"neighbours": "4 Si at 2.36 Å"}]}], "structure_in_r²SCAN": {"shape": "One N lies between the sites, with 3 Si at 1.70 to 1.78 Å. One Ge lies on a 4-fold site of Si, with 4 Si at 2.41 to 2.53 Å. Those two atoms are 3.76 Å apart.", "largest_force_eV_per_Å": 0.02, "triplet_above_the_closed_shell_at_this_structure_and_k_point_eV": 0.6, "nearest_and_most_shifted_atoms": {"columns": "atom, x, y and z (Å from the defect's middle), and initial-state shift (eV; Ge 2p, N 1s and Si 2p) from its own site in the perfect crystal, or for one of the defect's own atoms from its reference", "rows": ["N1 1.279 -1.277 -0.527 +0.27", "Ge2 -1.278 1.277 0.527 +0.46", "Si3 1.213 -1.220 1.171 +1.39", "Si4 0.090 -0.089 -1.106 +1.08", "Si5 2.474 -2.473 -1.078 +0.98", "Si6 -0.051 2.815 1.917 +0.33", "Si7 -2.819 0.051 1.917 +0.33", "Si8 -2.745 2.745 -0.834 +0.48", "Si9 4.029 -1.217 -2.278 +0.13", "Si10 1.217 -4.027 -2.278 +0.13", "Si11 -1.508 -1.310 -2.279 +0.16", "Si12 1.310 1.511 -2.279 +0.16", "Si13 2.720 0.229 2.103 +0.35", "Si14 -0.232 -2.724 2.104 +0.35", "Si15 2.654 0.132 -3.630 +0.18", "Si16 -0.133 -2.655 -3.632 +0.17", "Si17 3.811 -3.812 0.511 +0.52", "Si18 3.979 1.467 0.528 +0.38", "Si19 -1.469 -3.981 0.529 +0.38"]}, "references": {"Ge_Si(0)": "One Ge lies on a 4-fold site of Si, with 4 Si at 2.39 to 2.40 Å.", "N_Si(-1)": "One N lies 0.76 Å from a 4-fold site of Si, with 3 Si at 1.83 Å."}, "primitive_cell_Å": ["0.0000 2.7221 -2.7221", "-2.7221 -2.7221 0.0000", "0.0000 2.7221 2.7221"], "supercell_matrix": [[-3, -6, -3], [-3, 0, 3], [-3, 0, -3]], "nearest_image_Å": 16.3}, "run_times": ["r²SCAN relaxation in VASP, with core levels and a triplet's single point, 3 runs (216 to 217 atoms): 1,030 to 2,597 s each on 16 vCPUs (AMD EPYC, Intel Xeon).", "r²SCAN relaxation of the perfect cell in VASP, with core levels (216 atoms): 643 s on 16 vCPUs (AMD EPYC).", "r²SCAN single point in VASP, and its Bader charges in critic2 (216 atoms): 1,472 s on 16 vCPUs (AMD EPYC).", "r²SCAN single points without a core hole and with each, in VASP, from a semilocal warm-up, 4 runs (216 to 217 atoms): 648 to 2,520 s each on 16 vCPUs (AMD EPYC, Intel Xeon).", "HSE06 single point without a core hole, in VASP, from a semilocal warm-up, 4 runs (216 to 217 atoms): 1,165 to 2,047 s each on 16 vCPUs (AMD EPYC, Intel Xeon).", "HSE06 single point with a core hole, in VASP, from a semilocal warm-up, 6 runs (216 to 217 atoms): 1,073 to 2,629 s each on 16 vCPUs (AMD EPYC, Intel Xeon).", "PBEsol single points without a core hole and with each, in VASP, from a semilocal warm-up, 4 runs (216 to 217 atoms): 422 to 1,249 s each on 16 vCPUs (AMD EPYC, Intel Xeon).", "PBEsol single point without a core hole, in VASP, from a semilocal warm-up (216 atoms): 143 s on 16 vCPUs (Intel Xeon)."]}